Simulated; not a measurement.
{"formula": "SrMg5Ga2", "space_group": "Immm", "property": "electric field gradients and quadrupole couplings", "method": {"name": "r²SCAN", "program": "dft", "known_error": "In our tests on 74 crystals, 83 quadrupole couplings of various elements lay typically 10% from the measured ones, and within 25% four times in five, though small ones can be far off."}, "notes": ["The gradients are for atoms at rest. Vzz is the tensor's principal value of largest size. A coupling is the size of eQVzz/h, for the isotope's tabulated quadrupole moment Q (Stone, IAEA, INDC(NDS)-0833, 2021). A site's number counts its element's sites in the structure's order."], "caution": "Some of these results are doubtful; see the notes after them.", "structure": {"cell": {"a": 4.436, "b": 8.226, "c": 10.525}, "sites": [["Sr", "2a", 0, 0, 0], ["Mg", "2d", 0.5, 0, 0.5], ["Mg", "8l", 0, 0.1823, 0.3413], ["Ga", "4j", 0.5, 0, 0.2403]], "relaxed_in": "r²SCAN", "starting_structure": "a calculated one from the Alexandria database"}, "values": {"sites": {"Sr": {"Vzz_1e21_V_per_m2": 4.76, "asymmetry": 0.22, "isotope": "87Sr", "quadrupole_coupling_size_MHz": 35.1, "highest_NQR_line_MHz": 5.83}, "Mg1": {"Vzz_1e21_V_per_m2": -1.79, "asymmetry": 0.54, "isotope": "25Mg", "quadrupole_coupling_size_MHz": 8.62, "highest_NQR_line_MHz": 2.46}, "Mg2": {"Vzz_1e21_V_per_m2": -0.74, "asymmetry": 0.74, "isotope": "25Mg", "quadrupole_coupling_size_MHz": 3.58, "highest_NQR_line_MHz": 0.989}, "Ga": {"Vzz_1e21_V_per_m2": 1.54, "asymmetry": 0.13, "Vzz_axis": "along c (towards a neighbouring Mg)", "isotope": "69Ga", "quadrupole_coupling_size_MHz": 6.35, "highest_NQR_line_MHz": 3.19}}}, "ground_state": {"method": "r²SCAN", "program": "dft", "energy_above_hull_meV_per_atom": 0, "magnetic_order": "none"}, "notes_on_the_results": {"notes": ["By Löwdin's projections, Ga's p orbital along the axis of Vzz holds 1.17 electrons, and the two across it 1.24 each on average. These counts move charge from anions to cations, so they compare only between sites with like neighbours, and to about 0.03 electron. In our tests an imbalance of under 0.2 electron followed the gradient poorly.", "At Sr, Mg1 and Mg2, a coarser mesh of k-points may change the gradient by up to a quarter, or by 0.04 × 10²¹ V/m² where it is small."]}, "run_times": {"this_property": ["r²SCAN single point with electric field gradients, 2 runs (8 atoms): 10 s (1,080 k-points) and 16 s (2,160 k-points) on 16 vCPUs (AMD EPYC).", "r²SCAN single point (8 atoms, 540 k-points): 16 s on 4 vCPUs (AMD EPYC).", "Together these used 8.0 vCPU-minutes."]}}